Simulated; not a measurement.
{"formula": "Hf5Al2C3", "space_group": "R-3m", "property": "surface energy and work function", "of": {"face": "(1 0 -1 1)", "terminations": ["Hf, with C at 1.01 Å, Al at 1.76 Å, Hf at 2.03 Å and Hf at 2.57 Å beneath it as cut", "Al, with Hf at 0.82 Å, Hf at 1.08 Å, C at 1.69 Å, C at 2.08 Å and Hf at 2.56 Å beneath it as cut"]}, "method": {"name": "r²SCAN on a slab", "program": "dft", "known_error": "In our r²SCAN tests, work functions were 0.2 eV too low on average and up to 0.7 (37 faces of 16 crystals), and five elements' mean surface energies within 21% of measurement; compounds' are untested."}, "notes": ["The surface stress is rough: in our test on one face of a metal, it went from 0.8 to 1.9 N/m with the mesh and the thickness.", "The cut isn't flat, but goes round some atoms.", "The cut breaks 28.7 Hf–Hf (3.13 to 3.28 Å), 10.8 Hf–C (2.23 to 2.34 Å), 9.0 Hf–Al (3.00 to 3.01 Å) and 7.2 Al–Al (3.28 Å) bonds per nm², for the two new faces together.", "The slab's two sides differ, so its energy and stress are their means, and any pair of numbers is in the order of the terminations.", "The slab is bare and stoichiometric. A learned potential (PET-OMat) chose its cut and starting positions, from which r²SCAN relaxed it, with its middle held. A reconstruction may have been missed, and no other thickness was tried.", "The values leave out spin–orbit coupling."], "values": {"mean_surface_energy_J_per_m2": 2.26, "work_function_eV": [3.54, 3.81], "mean_tensile_surface_stress_averaged_over_directions_N_per_m": 1.7, "outer_atoms_move_out_from_slab_middle_A": [{"Hf": -0.26}, {"Al": -0.57}]}, "structure": {"cell": {"a": 3.275, "c": 50.915}, "sites": [["Hf", "3a", 0, 0, 0], ["Hf", "6c", 0, 0, 0.1912], ["Hf", "6c", 0, 0, 0.283], ["Al", "6c", 0, 0, 0.0964], ["C", "3b", 0, 0, 0.5], ["C", "6c", 0, 0, 0.3606]], "relaxed_in": "r²SCAN", "starting_structure": "a calculated one, made by putting other elements into a structure from the Materials Project or the Crystallography Open Database and relaxing it with the learned potential PET-OMat", "slab": {"atoms": 40, "thickness_A": 11.3, "surface_cell": {"a": 3.28, "b": 17.08, "gamma": 95.5}}}, "ground_state": {"method": "r²SCAN", "program": "dft", "energy_above_hull_meV_per_atom": 10, "magnetic_order": "none"}, "run_times": {"this_property": ["The learned potential PET-OMat, first guess at the structure, which DFT may not use (10 atoms): 12 s on 4 vCPUs (AMD EPYC).", "The learned potential PET-OMat, screening and relaxations of candidate slabs, 3 runs (at most 112 atoms): from 78 s (1 face) to 4.4 min (14 faces) on 16 vCPUs (Intel Xeon), summing to 7.6 min.", "r²SCAN relaxation in a fixed cell, 2 runs (10 atoms, 121 k-points, cell with vacuum, 5 steps): 16 to 22 s each on 4 vCPUs (Intel Xeon 6975P-C).", "r²SCAN relaxation in a fixed cell, 2 runs (40 atoms, 33 k-points, cell with vacuum, 7 steps): 78 s to 3.6 min each on 16 vCPUs (AMD EPYC).", "r²SCAN single point, 6 runs: from 25 s (10 atoms, 289 k-points, cell with vacuum) to 3.6 min (40 atoms, 68 k-points, cell with vacuum) on 4 vCPUs, summing to 9.3 min.", "r²SCAN single point (40 atoms, 68 k-points, cell with vacuum): 3.1 min on 16 vCPUs (AMD EPYC).", "Together these used 4.8 vCPU-hours.", "These runs were for 4 cuts of its faces together."]}}